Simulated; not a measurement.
{"formula": "Ti2ICl5", "space_group": "Amm2", "property": "band gap", "method": {"name": "HSE06, without phonons or spin–orbit coupling, but for the values that name the coupling", "program": "dft", "known_error": "In our tests on 44 magnetic insulators of 3d metals, HSE06 missed the measured gap, mostly an edge of absorption, by 0.7 eV on average, and was usually too wide."}, "notes": ["HSE06 can hold up moments and open a false gap in a compound that is really a metal, as many with one d electron or a mixed valence are.", "That is with the moments along c, and is only an estimate, since a magnet's band edges may be other states in the two methods.", "Coordinates of k are in the reciprocal axes of the conventional cell.", "The remaining notes are on the crystal's structure and ground state.", "r²SCAN+U+rVV10 can choose the wrong magnetic order, or give one to a crystal that really has none.", "A U can give moments to a compound with one d electron that really has none, as it does the metal SrVO₃, and VO₂, whose ions really pair."], "structure": {"cell": {"a": 5.992, "b": 10.866, "c": 6.699}, "sites": [["Ti", "4c", 0.2529, 0, 0], ["I", "2a", 0, 0, 0.3481], ["Cl", "2b", 0.5, 0, 0.7091], ["Cl", "4d", 0, 0.1523, 0.8601], ["Cl", "4e", 0.5, 0.1564, 0.1342]], "relaxed_in": "r²SCAN+U+rVV10 (U = 1.4 eV on Ti)", "starting_structure": "a calculated one from the Open Quantum Materials Database"}, "values": {"band_gap_eV": 2.4, "gap_type": "direct", "valence_top_at": "zone-boundary point k = (0.5, 0.5, 0.5)", "conduction_bottom_at": "zone-boundary point k = (0.5, 0.5, 0.5)", "least_direct_gap_eV": 2.4, "band_gap_with_spin_orbit_eV": 2.36, "sizes_of_the_largest_moments_within_atomic_spheres_μB": {"Ti": 0.73}}, "ground_state": {"method": "r²SCAN+U+rVV10", "program": "dft", "energy_above_hull_meV_per_atom": 39, "band_gap_eV": 1.52, "band_gap_with_spin_orbit_eV": 1.48, "magnetic_order": "antiferromagnetic"}, "notes_on_the_results": {"notes": ["The gap with spin–orbit coupling is HSE06's, less the 0.04 eV that the coupling takes from the gap in r²SCAN+U+rVV10 on this structure."]}, "run_times": {"this_property": ["HSE06 single point with band energies (8 atoms, 36 k-points, bands at 4 k-points, spin-polarised): 47 s on 16 vCPUs (Intel Xeon)."]}}